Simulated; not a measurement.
{"formula": "DyS2", "space_group": "P4/nmm", "property": "Bader charges", "method": {"name": "r²SCAN, with Bader's analysis of the density", "program": "our DFT code", "known_error": "In our tests on ten compounds of lanthanides with 4f in the core, our DFT code's charge on the lanthanide was 0.03 to 0.08 e higher than VASP's, and no other element's differed by more."}, "notes": ["Sites are numbered by element in the order of the structure's list, and are given only where an element's atoms differ by 0.05 e or more.", "A Bader charge is not an oxidation state: in a salt it's usually smaller, and in an alloy it also counts how the atoms share the space.", "Our own script averages the atoms' charges, and gives any maximum of the density on a bond between two like atoms of a non-metal or metalloid to those atoms.", "Electrons between the atoms, as in an electride, count as an atom's unless the density has a maximum there.", "The remaining notes are on the crystal's structure and ground state.", "A real form can lie above another if it is made at high pressure or temperature. DFT can also misrank two forms, as r²SCAN puts rutile above anatase, and hcp Co above bcc.", "Dy is calculated as trivalent, with its 4f electrons held in the core, so their moment and levels are left out. Its PAW file is pslibrary's, regenerated with an added f projector that was set by agreement with VASP."], "structure": {"origin_choice": 2, "cell": {"a": 3.855, "c": 7.919}, "sites": [["Dy", "2c", 0.25, 0.25, 0.2733], ["S", "2a", 0.75, 0.25, 0], ["S", "2c", 0.25, 0.25, 0.6321]], "relaxed_in": "r²SCAN", "starting_structure": "a calculated one from the Materials Project"}, "values": {"mean_charges_e": {"Dy": 1.95, "S": -0.98}, "charges_of_unlike_sites_e": {"S1": -0.66, "S2": -1.29}, "mean_basin_volumes_Å3": {"Dy": 14.7, "S": 22.1}}, "ground_state": {"method": "r²SCAN", "program": "our DFT code", "energy_above_hull_meV_per_atom": 79, "magnetic_order_without_4f_moments": "none"}, "notes_on_the_results": {"notes": ["The remaining notes are on the crystal's structure and ground state.", "Another structure of this formula, one built by analogy with a form of TbS₂, in space group P2_1/c, lies 70 meV per atom below the crystal."]}, "run_times": {"this_property": ["Our DFT code, r²SCAN single point with Bader charges (6 atoms, 810 k-points): 13 s on 4 vCPUs (AMD EPYC)."]}}